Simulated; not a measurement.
{"formula": "NbO2Cl", "space_group": "Pnma", "property": "orbital make-up of the electronic states", "method": {"name": "r²SCAN+rVV10, with Löwdin's projections of the states", "program": "our DFT code", "known_error": "In our tests on 61 crystals, our DFT code and VASP agreed within 0.05 eV on a centre and 1 point on a share nine times in ten, but another choice of orbitals often changes a share by 10 to 60% of itself, and typically moves a centre by 0.1 eV, or by 0.3 for an early metal's d and 0.7 for a metal's p."}, "notes": ["Our DFT code projects the states on free atoms' orbitals, made orthogonal by Löwdin's method, and our own script averages over energy, so counts and shares are approximate.", "A shell's centre is the mean energy of the middle 80% of its filled states, over all its element's atoms, and its marks are the means around their 10% and 90% points. Its count includes its share of the bonds, so a formally empty shell has one too.", "What a shell has below the lowest energy that is counted, as in the 2s bands of N, O and F, is left out, so its count can be short.", "Energies are from the valence-band top, and states are counted down to −12 eV. A shell may have gaps between its marks, so its centre is a mean and needn't be a level. Weight in a distant band can pull a mark far out, and the centre too.", "The shares of the highest filled and the lowest empty state are means over any states that are degenerate with them. Those within 0.3 eV can differ, since a flatter band nearby can outweigh that state.", "The rest of the states lies in shells that aren't named, such as most elements' outer s, or in no orbital, as between the atoms. Most metals' empty p shells aren't projected on, so their neighbours' counts and shares take in part of that weight.", "The remaining notes are on the crystal's structure and ground state.", "The gap in r²SCAN+rVV10 is typically 20 to 30% too narrow, by our tests."], "values": {"filled_shells": {"Nb 4d": {"electrons_per_atom": 2.5, "centre_eV": -3.81, "lower_mark_eV": -5.8, "upper_mark_eV": -1.7}, "O 2p": {"electrons_per_atom": 4.8, "centre_eV": -2.94, "lower_mark_eV": -5.5, "upper_mark_eV": -0.9}, "Cl 3p": {"electrons_per_atom": 5.4, "centre_eV": -1.27, "lower_mark_eV": -3.0, "upper_mark_eV": -0.2}}, "shares_within_0.3_eV_of_the_valence_band_top_percent": {"Cl 3p": 80, "O 2p": 17, "Nb 4d": 2, "the rest": 1}, "shares_within_0.3_eV_of_the_conduction_band_bottom_percent": {"Nb 4d": 84, "O 2p": 9, "Cl 3p": 5, "the rest": 2}, "shares_of_the_highest_filled_state_percent": {"Cl 3p": 69, "O 2p": 28, "Nb 4d": 1, "the rest": 2}, "shares_of_the_lowest_empty_state_percent": {"Nb 4d": 86, "Cl 3p": 7, "O 2p": 6, "the rest": 1}}, "structure": {"cell": {"a": 18.184, "b": 3.625, "c": 3.858}, "sites": [["Nb", "4c", 0.0794, 0.25, 0.0224], ["O", "4c", 0.0906, 0.25, 0.4861], ["O", "4c", 0.4652, 0.25, 0.4579], ["Cl", "4c", 0.3169, 0.25, 0.4867]], "relaxed_in": "r²SCAN+rVV10", "starting_structure": "a calculated one from the Alexandria database"}, "ground_state": {"method": "r²SCAN+rVV10", "program": "our DFT code", "energy_above_hull_meV_per_atom": 11, "magnetic_order": "none"}, "run_times": {"this_property": ["Our DFT code, r²SCAN+rVV10 single point with density of states (16 atoms, 147 k-points, 630-point k-mesh for the density of states): 28 s on 16 vCPUs (Intel Xeon)."]}}